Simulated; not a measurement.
{"formula": "BaSrRu2O8", "space_group": "R-3", "property": "electronic permittivity and Born charges", "method": {"name": "HSE06 perturbation theory, with the ions held, on the structure from r²SCAN, in its magnetic order", "program": "dft", "known_error": "In our tests of HSE06 on 15 magnetic insulators, beside four in which it gave no value or didn't finish, the electronic permittivity was typically 6% from the measured one, and no crystal's mean error was much over 10%, except in two compounds of Eu, whose values were 20 and 51% too high, but no tested crystal had a moment on a 4d or 5d metal."}, "notes": ["The indices and the reflectance, at normal incidence, hold well below the gap and above the vibrations, and the polarisability is by Clausius and Mossotti's relation. A single permittivity is a mean over directions, and the single index and the reflectance follow from the mean electronic permittivity. The principal indices are listed lowest first, and the birefringence is their spread.", "Tensors have x along a and y in the plane of a and b, and a Born tensor is that of the atom at its site's listed position, with a row for each direction of the field. An element's sites are numbered in the structure's order.", "The structure's stability wasn't tested in HSE06.", "The remaining notes are on the crystal's structure and ground state.", "r²SCAN can choose the wrong magnetic order, or give one to a crystal that really has none."], "caution": "Some of these results are doubtful; see the notes after them.", "values": {"electronic_permittivity": 3.44, "refractive_index": 1.86, "principal_refractive_indices": [1.801, 1.882, 1.882], "birefringence": 0.081, "reflectance_below_the_gap": 0.09, "electronic_polarisability_Å3_per_formula_unit": 20.9, "electronic_permittivity_tensor": [[3.54, 0, 0], [0, 3.54, 0], [0, 0, 3.24]], "born_charges_e": [{"site": "Ba", "mean": 2.63, "tensor": [[2.88, -0.28, 0], [0.28, 2.88, 0], [0, 0, 2.13]]}, {"site": "Sr", "mean": 2.94, "tensor": [[2.77, 0.67, 0], [-0.67, 2.77, 0], [0, 0, 3.29]]}, {"site": "Ru", "mean": 3.61, "tensor": [[3.83, -0.02, 0], [0.02, 3.83, 0], [0, 0, 3.16]]}, {"site": "O1", "mean": -1.32, "tensor": [[-1.01, -0.04, 0], [0.04, -1.01, 0], [0, 0, -1.95]]}, {"site": "O2", "mean": -1.69, "tensor": [[-1.55, -0.83, 0.08], [-0.74, -2.21, 0.52], [0.1, 0.55, -1.31]]}]}, "structure": {"cell": {"a": 5.5, "c": 22.365}, "sites": [["Ba", "3a", 0, 0, 0], ["Sr", "3b", 0, 0, 0.5], ["Ru", "6c", 0, 0, 0.2523], ["O", "6c", 0, 0, 0.3314], ["O", "18f", 0.0036, 0.3801, 0.4354]], "relaxed_in": "r²SCAN", "starting_structure": "a calculated one from the Alexandria database"}, "ground_state": {"method": "r²SCAN", "program": "dft", "energy_above_hull_meV_per_atom": 78, "magnetic_order": "antiferromagnetic"}, "notes_on_the_results": {"notes": ["Where the gap without exact exchange is narrow or closed, as it is here, HSE06's electronic permittivity can be far off.", "The remaining notes are on the crystal's structure and ground state.", "Without a U, the gap in r²SCAN of a compound with moments on an open d shell can be several times too narrow.", "The ground state leaves out spin–orbit coupling, which is strong on Ru, and can change or remove the moments, and with them the order and any gap."]}, "run_times": {"this_property": ["HSE06 single point (24 atoms, 25 k-points, spin-polarised): 21 s on 16 vCPUs (AMD EPYC).", "HSE06 DFPT permittivity and Born charges with their ground state (24 atoms, 25 k-points, further k-points of its own for the field's response, spin-polarised): 7.1 min on 32 vCPUs (Intel Xeon).", "Together these used 3.9 vCPU-hours."]}}